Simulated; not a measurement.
{"formula": "Sr2IrTaO6", "space_group": "C2/m", "property": "lattice thermal conductivity", "of": {"temperature_K": 300}, "method": {"name": "harmonic phonons by finite displacements in r²SCAN", "program": "Our DFT code for the forces and phonopy 4.13 for the interpolation, with our own scripts for the force constants and sums", "known_error": "In our tests of r²SCAN, 11 of 136 crystals with a measured structure had an imaginary mode, and in 7 crystals whose lowest mode was at 20i to 73i cm⁻¹, VASP's lay within 9 cm⁻¹ of it."}, "notes": ["Wavevectors q are in the reciprocal axes of the conventional cell.", "The values leave out spin–orbit coupling.", "The remaining notes are on the crystal's structure and ground state.", "In our tests on compounds of Rh, Ir, Pd, Pt or Au with oxygen or a halogen, the gap in r²SCAN was typically 30 to 50% narrower than HSE06's, which may itself be too wide.", "With spin–orbit coupling a gap in r²SCAN is usually too narrow, so it needn't be nearer the real one than the gap without."], "caution": "Some of these results are doubtful; see the notes after them.", "values": {"conductivity_W_per_m_K": null}, "structure": {"cell": {"a": 9.76, "b": 5.602, "c": 5.682, "beta": 125.62}, "sites": [["Sr", "4i", 0.2514, 0, 0.7546], ["Ir", "2a", 0, 0, 0], ["Ta", "2d", 0, 0.5, 0.5], ["O", "4i", 0.2545, 0, 0.3111], ["O", "8j", 0.0298, 0.2529, 0.7742]], "relaxed_in": "r²SCAN", "starting_structure": "a calculated one, made by putting other elements into a structure from the Materials Project or the Crystallography Open Database and relaxing it with the learned potential PET-OMat"}, "ground_state": {"method": "r²SCAN", "program": "our DFT code", "energy_above_hull_meV_per_atom": 11, "magnetic_order": "none"}, "notes_on_the_results": {"notes": ["No conductivity was calculated, since the Boltzmann equation needs every phonon to be real.", "There are imaginary modes at 1 of the 6 wavevectors that were calculated. The lowest calculated mode is 48i cm⁻¹ at the zone-boundary point q = (1, 0, 0). It has 63% of its kinetic energy on O and 37% on Sr. O moves furthest. So the crystal would distort at 0 K, unless zero-point motion prevents it. Heat can make such a structure stable, which harmonic phonons can't show."]}, "run_times": {"this_property": ["Our DFT code, r²SCAN single point, 23 runs (10 atoms, 6×6×6 k-mesh): 22 to 41 s each on 4 vCPUs (AMD EPYC), summing to 12 min.", "Our DFT code, r²SCAN single point, 62 runs (20 atoms, 108 k-points): 12 to 20 s each on 16 vCPUs, summing to 16 min.", "Our DFT code, r²SCAN DFPT permittivity and Born charges with their ground state (10 atoms, 5×5×5 k-mesh, further k-points of its own for the field's response): 28 s on 16 vCPUs (AMD EPYC).", "phonopy, phonon spectrum and thermal properties from given force constants (10 atoms): 5 s on 4 vCPUs (AMD EPYC).", "phonopy, phonon density of states from given force constants (10 atoms): 3 s on 4 vCPUs (AMD EPYC).", "Together these used 5.3 vCPU-hours."]}}